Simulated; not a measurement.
{"formula": "RbCr3S3", "space_group": "P6_3/m", "property": "lattice thermal conductivity", "of": {"temperature_K": 600}, "method": {"name": "the phonons' Boltzmann equation with three-phonon, four-phonon and isotope scattering but none by spins, and wave-like tunnelling between branches, on forces from r²SCAN", "program": "The DFT code, phono3py 4.13 and FourPhonon 1.3, with our own scripts for the force constants", "known_error": "In our test of r²SCAN near 300 K on 44 crystals that are bonded in three dimensions, it lay typically 13% above single crystals' measured values and 50% above polycrystals', and one in ten was off by a factor of 2. None of those was a metal or a magnet, or held hydrogen."}, "notes": ["The crystal is taken as perfectly ordered, and any mixing of its elements on one kind of site, as in a solid solution, would usually lower the conductivity, and greatly if their masses differ widely.", "The conductivity is a mean over directions, for the perfect lattice as it is at 0 K, whether or not that survives to this temperature.", "The force constants were fitted to the forces in 86 randomly displaced supercells, with Born charges found by perturbation theory with PBEsol+U, on the crystal as relaxed in that, with a U of 2.8 eV on Cr.", "The forces are those of the antiferromagnetic state that was calculated, at 0 K. Heat that the spins carry is left out, and so is their scattering of phonons. That scattering would lower the lattice's part, above all where the spins are disordered. In our test at 300 K, MnF₂, MnO and MnTe, and NiO and Fe₂O₃ with a U, came out at 0.7 to 1.4 times their measured conductivities, but Cr₂O₃ at 3.4 times.", "The strongest bonds set the cubic forces' share, which says little of a loosely held atom.", "The carriers' medians are weighted by the heat that each mode carries, and that of the free path needn't be the product of the other two. These medians follow whichever modes still carry the heat, so more scattering can raise them.", "The carriers' speed along a direction is only its part that way, and the figures that name no direction are of the mean.", "Branches are counted from the lowest at each wavevector.", "The phonons' mesh has 637 wavevectors, and a listed mode's share of the heat is that of all its equivalent wavevectors together. The modes nearest Γ also stand for the longer waves that the mesh misses, so their shares, and those of the lowest frequencies, depend on the mesh. The four-phonon rates are sampled at random, so the lifetime and share of a mode that is scattered mostly that way can be far off.", "Tunnelling between branches is in the conductivity, and is left out of the shares of the heat and of the medians.", "The heat capacity and the diffusivity too are the vibrations' alone.", "Wavevectors q are in the reciprocal axes of the conventional cell.", "The remaining notes are on the crystal's structure and ground state.", "r²SCAN can choose the wrong magnetic order, or give one to a crystal that really has none."], "caution": "The crystal's structure or ground state is in some doubt; see the notes after the results.", "structure": {"cell": {"a": 9.009, "c": 4.381}, "sites": [["Rb", "2c", "1/3", "2/3", 0.25], ["Cr", "6h", 0.0319, 0.2048, 0.25], ["S", "6h", 0.3292, 0.2765, 0.25]], "relaxed_in": "r²SCAN", "starting_structure": "a guess, made by putting other elements into another crystal's structure, and relaxing or resizing it with learned potentials"}, "values": {"conductivity_W_per_m_K": 1.4, "conductivity_by_axis_W_per_m_K": {"a": 0.37, "b": 0.37, "c": 3.6}, "isotopically_pure_conductivity_W_per_m_K": 1.5, "conductivity_in_100_nm_grains_W_per_m_K": 1.3, "conductivity_by_axis_within_one_100_nm_grain_W_per_m_K": {"a": 0.32, "b": 0.32, "c": 3.4}, "frequency_below_which_heat_is_carried_in_100_nm_grains_cm-1": {"50%": 99, "90%": 197}, "percent_of_heat_by_the_lowest_three_branches_in_100_nm_grains": 30, "lattice_thermal_diffusivity_mm2_per_s": 0.78, "isochoric_heat_capacity_MJ_per_m3_K": 1.84, "heat_carriers": {"median_free_path_nm": 5.5, "median_speed_km_per_s": 2.0, "median_lifetime_ps": 1.8, "percent_of_heat_capacity_that_carries_half_the_heat": 4.2}, "heat_carriers_along_the_best_direction": {"median_speed_km_per_s": 2.1, "median_lifetime_ps": 1.6, "percent_of_heat_capacity_that_carries_half_the_heat": 4.4}, "heat_carriers_along_the_worst_direction": {"median_speed_km_per_s": 1.3, "median_lifetime_ps": 7.8, "percent_of_heat_capacity_that_carries_half_the_heat": 0.14}, "frequency_below_which_heat_is_carried_cm-1": {"50%": 87, "90%": 196}, "percent_of_heat_by_frequency_cm-1": {"0 to 25": 10, "25 to 50": 24, "50 to 75": 8, "75 to 100": 10, "100 to 125": 18, "125 to 150": 9, "150 to 175": 4, "175 to 200": 8, "200 to 225": 4, "225 to 250": 1, "over 250": 4}, "percent_of_heat_by_branch": {"1": 12, "2": 12, "3": 10, "4": 2, "5": 6, "6": 1, "7 to 42": 58}, "modes_that_carry_the_most_heat": [{"branch": 3, "at": "q = (1/7, 0, 1/13)", "equivalent_wavevectors": 12, "frequency_cm-1": 34, "speed_km_per_s": 4.1, "lifetime_ps": 6.6, "percent_of_heat": 3.4}, {"branch": 3, "at": "q = (1/7, 0, 0)", "equivalent_wavevectors": 6, "frequency_cm-1": 19, "speed_km_per_s": 3.0, "lifetime_ps": 14, "percent_of_heat": 2.2}, {"branch": 2, "at": "q = (1/7, 0, 1/13)", "equivalent_wavevectors": 12, "frequency_cm-1": 21, "speed_km_per_s": 2.5, "lifetime_ps": 11, "percent_of_heat": 2.0}, {"branch": 1, "at": "q = (1/7, 0, 0)", "equivalent_wavevectors": 6, "frequency_cm-1": 9, "speed_km_per_s": 1.5, "lifetime_ps": 32, "percent_of_heat": 1.2}, {"branch": 8, "at": "q = (1/7, 1/7, 2/13)", "equivalent_wavevectors": 12, "frequency_cm-1": 79, "speed_km_per_s": 5.3, "lifetime_ps": 2.0, "percent_of_heat": 1.2}, {"branch": 3, "at": "q = (0, 0, 1/13)", "equivalent_wavevectors": 2, "frequency_cm-1": 32, "speed_km_per_s": 4.5, "lifetime_ps": 9.6, "percent_of_heat": 1.2}, {"branch": 1, "at": "q = (1/7, 0, 1/13)", "equivalent_wavevectors": 12, "frequency_cm-1": 14, "speed_km_per_s": 1.8, "lifetime_ps": 12, "percent_of_heat": 1.2}, {"branch": 5, "at": "q = (2/7, 2/7, 1/13)", "equivalent_wavevectors": 12, "frequency_cm-1": 48, "speed_km_per_s": 4.4, "lifetime_ps": 2.4, "percent_of_heat": 1.0}], "heat_capacity_weighted_anharmonic_linewidth_percent_of_frequency": 3.3, "that_linewidth_without_four_phonon_scattering_percent": 2.0, "cubic_forces_at_classical_thermal_displacements_percent_of_harmonic": 29, "four_phonon_percent_of_heat_carrying_phonons_scattering": 23, "tunnelling_percent_of_conductivity": 8}, "ground_state": {"method": "r²SCAN", "program": "dft", "energy_above_hull_meV_per_atom": 0, "magnetic_order": "antiferromagnetic"}, "notes_on_the_results": {"notes": ["The conductivity would be 45% higher without four-phonon scattering, and 5% lower in the relaxation-time approximation.", "Our own correction for the longest sound waves, which phono3py's mesh samples poorly, gives 5% of the conductivity.", "The grains' walls are taken to scatter every phonon. The conductivity in grains includes 0.11 W/(m K) of tunnelling, which was calculated again with the walls' scattering added to the modes' widths. The values by axis within one grain include tunnelling.", "Tunnelling isn't calculated again for the mean values without four-phonon scattering and with one isotope of each element, but is held at 0.11 W/(m K).", "By the fitted force constants, the lowest optical mode at Γ is 41 cm⁻¹, moving the atoms mostly along c, with 100% of its kinetic energy on Rb; and the lowest mode of the waves that double the cell, at M, is 26 cm⁻¹, moving the atoms mostly perpendicular to c, with 51% of its kinetic energy on Cr, 29% on S and 20% on Rb. Under 40 cm⁻¹ the fit can be off by tens of cm⁻¹, and can hide a weak instability. A mode can be low because its atoms are heavy, so these shares needn't show which atom is held most loosely.", "A separate calculation of its harmonic spectrum, by frozen waves, found no imaginary mode at its own wavevectors.", "The remaining notes are on the crystal's structure and ground state.", "Without a U, the gap in r²SCAN of a compound with moments on an open d shell can be several times too narrow."]}, "run_times": {"this_property": ["Drawing of randomly displaced supercells: 2 s on 4 vCPUs (AMD EPYC).", "r²SCAN single point, 90 runs (spin-polarised): from 14 s (56 atoms, 4 k-points) to 1.8 min (70 atoms, 8 k-points) on 16 vCPUs (Intel Xeon), summing to 56 min.", "PBEsol+U single point, 5 runs (14 atoms, spin-polarised): from 14 s (54 k-points) to 44 s (200 k-points) on 4 vCPUs (Intel Xeon), summing to 1.9 min.", "PBEsol+U single point (14 atoms, 288 k-points, spin-polarised): 24 s on 16 vCPUs (Intel Xeon).", "PBEsol+U search for the lowest filling of the orbitals, 2 runs (14 atoms, 16 k-points, spin-polarised, light settings): 10 to 14 s each on 4 vCPUs (Intel Xeon).", "PBEsol+U relaxation (14 atoms, 112 k-points, spin-polarised, 5 steps): 16 s on 16 vCPUs (Intel Xeon).", "PBEsol+U single point with band energies, 2 runs (14 atoms, 200 k-points, spin-polarised): 15 s (bands at 13 k-points) and 18 s (bands at 58 k-points) on 16 vCPUs (Intel Xeon).", "PBEsol+U DFPT permittivity and Born charges with their ground state (14 atoms, 200 k-points, further k-points of its own for the field's response, spin-polarised): 2.2 min on 16 vCPUs (Intel Xeon).", "phono3py and FourPhonon, phonon Boltzmann transport with three-phonon scattering and randomly sampled four-phonon processes, after a fit of force constants to given forces (14 atoms, 637 three-phonon q-points): 2.3 min on 16 vCPUs (AMD EPYC).", "Together these used 17 vCPU-hours."]}}